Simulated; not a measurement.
{"formula": "GaHTe", "space_group": "Cm", "property": "spin–orbit splittings at the band edges", "method": {"name": "r²SCAN with spin–orbit coupling", "program": "dft", "known_error": "In our tests on 11 semiconductors with no atom heavier than tellurium, r²SCAN's split-off energies were typically 5% under the measured ones (in Carrier and Wei, arXiv:cond-mat/0403409), while its gaps are usually too narrow, and its spin splittings have had only one test against measurement (Sakano et al., arXiv:1205.3005)."}, "notes": ["The bands, and so the gap, were made self-consistent with spin–orbit coupling, with no atom moved.", "Coordinates of k are in the reciprocal axes of the conventional cell.", "The remaining notes are on the crystal's structure and ground state.", "The gap in r²SCAN+rVV10 is typically 20 to 30% too narrow, by our tests.", "With spin–orbit coupling a gap in r²SCAN+rVV10 is usually too narrow, so it needn't be nearer the real one than the gap without."], "values": {"r²SCAN_gap_without_the_coupling_eV": 1.58, "r²SCAN_gap_with_the_coupling_eV": 1.46, "valence_top_at": "Γ", "conduction_bottom_at": "near k = (1, 0, −0.52)", "valence_spin_splitting_meV": 0, "valence_spin_splitting_coefficient_α_eV_Å": 0.06, "conduction_spin_splitting_meV": 2, "conduction_spin_splitting_coefficient_α_eV_Å": "under 0.05"}, "structure": {"cell": {"a": 7.07, "b": 4.08, "c": 10.953, "beta": 102.14}, "sites": [["Ga", "2a", 0, 0, 0], ["Ga", "2a", 0.074, 0, 0.2256], ["H", "2a", 0.1644, 0, 0.6207], ["H", "2a", 0.2567, 0, 0.5981], ["Te", "2a", 0.4452, 0, 0.3421], ["Te", "2a", 0.6288, 0, 0.8835]], "relaxed_in": "r²SCAN+rVV10", "starting_structure": "a calculated one from the Alexandria database"}, "ground_state": {"method": "r²SCAN+rVV10", "program": "dft", "energy_above_hull_meV_per_atom": 23, "magnetic_order": "none"}, "notes_on_the_results": {"notes": ["Without the coupling, neither edge is a threefold level that lies clear of the other bands, so no split-off energy is given.", "Spins at the valence edge: the band's two branches lie within 1 meV of each other. Near Γ they part by 2αk, with a linear coefficient α of 0.06 eV Å roughly along [3 0 −1], under 0.05 along [0 1 0], and next to nothing at right angles to both. The spins circle round the point at right angles to k, in Rashba's pattern. Their component along any one axis makes up at most 67% of their squared length, with each direction of k weighted by its splitting squared. Rashba's pattern makes up 96% of the spins' squared length, with the same weights.", "Spins at the conduction edge: the band's two branches lie 1.5 meV apart. The edge lies 0.015 Å⁻¹ from the zone-boundary point k = (1, 0, −0.5), where time reversal makes them meet, and under 1 meV lower than the band there. Near that point they have no splitting that is linear in k, or one with a coefficient under 0.05 eV Å. The fit gives about 0.049, which is too small to be resolved here.", "The remaining notes are on the crystal's structure and ground state.", "The crystal's relaxation began in space group P1 with 6 atoms in the primitive cell, and ended within 0.03 Å of the higher symmetry of space group Cm."]}, "run_times": {"this_property": ["r²SCAN single point, 2 runs (6 atoms): 14 s (72 k-points) and 43 s (270 k-points) on 4 vCPUs (Intel Xeon).", "r²SCAN single point with band energies (6 atoms, 72 k-points, bands at 215 k-points): 7 s on 16 vCPUs (AMD EPYC).", "r²SCAN single point with band energies, 2 runs (6 atoms, 72 k-points, bands at 30 k-points): 16 to 17 s each on 4 vCPUs (Intel Xeon).", "r²SCAN+SOC single point with band energies (6 atoms, 72 k-points, with a search for the band edges over many further k-points): 19 s on 16 vCPUs (Intel Xeon).", "Together these used 13 vCPU-minutes."]}}